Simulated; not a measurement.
{"formula": "TlBiSe2", "space_group": "R-3m", "property": "large polarons", "method": {"name": "r²SCAN+rVV10, by Fröhlich's model and Feynman's solution of it, from the band masses, the Born charges and the vibrations at Γ, with the response to a field in r²SCAN", "program": "dft", "known_error": "In our tests on six simple semiconductors and halides, the electrons' coupling lay within 20% of the value that follows from measurements in five (listed by Devreese, arXiv:cond-mat/0004497) and was half of it in CuCl (whose measured phonon we took from memory), and holes, edges of d or f bands and compounds of Pb, Bi or Po weren't tested."}, "notes": ["Spin–orbit coupling is left out. Where an edge is made of the levels of Tl or Bi or Se, other than s levels, it can change that carrier's mass severalfold, and the other values change with the mass.", "Masses are in electron masses, at the polar phonons' energy from each band edge, and α is the Fröhlich coupling. The model leaves out short-range forces, which can trap a carrier whatever its α.", "The remaining notes are on the crystal's structure and ground state.", "The ground state's two gaps alone don't show whether spin–orbit coupling has inverted the bands.", "Without spin–orbit coupling, the gap in r²SCAN+rVV10 of a compound of Pb, Bi or Po can be far wider than the real one, as it is in PbTe and Bi₂Te₃.", "With spin–orbit coupling a gap in r²SCAN+rVV10 is usually too narrow, unless the bands are inverted, so it needn't be nearer the real one than the gap without."], "caution": "Some of these results are doubtful; see the notes after them.", "values": {"electron_frohlich_coupling": 0.471, "electron_polaron_binding_meV": 8.4, "electron_polaron_mass_m_e": 0.13, "hole_frohlich_coupling": 0.503, "hole_polaron_binding_meV": 8.9, "hole_polaron_mass_m_e": 0.15, "mean_longitudinal_polar_phonon_meV": 18}, "structure": {"cell": {"a": 4.248, "c": 22.634}, "sites": [["Tl", "3a", 0, 0, 0], ["Bi", "3b", 0, 0, 0.5], ["Se", "6c", 0, 0, 0.2396]], "relaxed_in": "r²SCAN+rVV10", "starting_structure": "a calculated one from the Materials Project"}, "ground_state": {"method": "r²SCAN+rVV10", "program": "dft", "energy_above_hull_meV_per_atom": 0, "magnetic_order": "none"}, "notes_on_the_results": {"notes": ["ε∞ is 16.64 and ε₀ is 84.9, and 1/ε∞ − 1/ε₀, as a mean over directions, is 0.0482. The longitudinal polar modes that screen most lie between 13 and 20 meV.", "Electrons, at Γ: the conductivity mass is 0.12, and α uses ⟨√m⟩² = 0.12. Summed over the polar modes, α is 0.47, and with a mean phonon of 18 meV the length √(ħ/2mω) is 41.8 Å. The polaron is bound by 8.4 meV, and its mass is 0.13.", "Holes, at Γ: the conductivity mass is 0.14, and α uses ⟨√m⟩² = 0.14. Summed over the polar modes, α is 0.50, and with a mean phonon of 18 meV the length √(ħ/2mω) is 39.2 Å. The polaron is bound by 8.9 meV, and its mass is 0.15.", "With so narrow a calculated gap, ε∞ and a light band's mass can be far off, and the polarons' values with them.", "Spin–orbit coupling may invert the bands, and these values, which leave it out, could then be far off."]}, "run_times": {"this_property": ["r²SCAN+rVV10 finite-difference Γ-point phonons with their ground state (4 atoms, 392 k-points): 59 s on 4 vCPUs (Intel Xeon 6975P-C).", "r²SCAN DFPT permittivity and Born charges with their ground state (4 atoms, 392 k-points, further k-points of its own for the field's response): 33 s on 16 vCPUs (AMD EPYC).", "r²SCAN+rVV10 single point with band energies, 3 runs (4 atoms, 242 k-points): from 7 s (bands at 7 k-points) to 9 s (bands at 56 k-points) on 4 vCPUs (AMD EPYC), summing to 24 s.", "Together these used 14 vCPU-minutes."]}}